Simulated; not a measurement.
{"formula": "Nb2NiSe2S4", "space_group": "C2/m", "property": "lattice thermal conductivity", "of": {"temperature_K": 600}, "method": {"name": "the phonons' Boltzmann equation with three-phonon, four-phonon and isotope scattering but none by electrons, and wave-like tunnelling between branches, on forces from r²SCAN+rVV10", "program": "The DFT code, phono3py 4.13 and FourPhonon 1.3, with our own scripts for the force constants", "known_error": "In our test on six metals, against the lattice's part in published calculations that have the electrons' scattering, three came within 15% and three were about 2 to 4 times too high, and four carbides and nitrides that we checked for their high values were 4 to 9 times too high."}, "notes": ["Se and S are ordered here on sites with like surroundings, over which a real sample may mix them at random. The conductivity is the ordered model's. Scattering by disorder is left out, so the disordered alloy's may be several times lower, above all where it mixes unlike masses.", "The conductivity is a mean over directions, for the perfect lattice as it is at 0 K, whether or not that survives to this temperature.", "The force constants were fitted to the forces in 158 randomly displaced supercells, without the long-range forces of Born charges, which need a gap.", "Across weak bonds the value is the least sure: in three layered crystals, other random supercells moved it by 11 to 24%, and the ratio of the best direction to the worst by up to 37%.", "The strongest bonds set the cubic forces' share, which says little of a loosely held atom.", "The carriers' medians are weighted by the heat that each mode carries, and that of the free path needn't be the product of the other two. These medians follow whichever modes still carry the heat, so more scattering can raise them.", "The carriers' speed along a direction is only its part that way, and the figures that name no direction are of the mean.", "Branches are counted from the lowest at each wavevector.", "The phonons' mesh has 1,330 wavevectors, and a listed mode's share of the heat is that of all its equivalent wavevectors together. The modes nearest Γ also stand for the longer waves that the mesh misses, so their shares, and those of the lowest frequencies, depend on the mesh.", "Tunnelling between branches is in the conductivity, and is left out of the shares of the heat and of the medians.", "The grains' walls are taken to scatter every phonon. The values by axis within one grain include tunnelling.", "An element's sites are numbered in the order in which the structure lists them.", "The heat capacity and the diffusivity too are the vibrations' alone.", "The supercells' electrons are smeared by 0.2 eV, which weakens any anomaly that comes from the Fermi surface.", "Wavevectors q are in the reciprocal axes of the conventional cell."], "values": {"conductivity_W_per_m_K": 7.7, "conductivity_by_axis_W_per_m_K": {"a": 1.2, "b": 15, "c": 5.0}, "principal_conductivities_W_per_m_K": [1.0, 7.2, 15], "isotopically_pure_conductivity_W_per_m_K": 7.8, "conductivity_in_100_nm_grains_W_per_m_K": 5.1, "conductivity_by_axis_within_one_100_nm_grain_W_per_m_K": {"a": 0.74, "b": 10, "c": 3.0}, "frequency_below_which_heat_is_carried_in_100_nm_grains_cm-1": {"50%": 73, "90%": 190}, "percent_of_heat_by_the_lowest_three_branches_in_100_nm_grains": 58, "lattice_thermal_diffusivity_mm2_per_s": 3.8, "isochoric_heat_capacity_MJ_per_m3_K": 2.03, "heat_carriers": {"median_free_path_nm": 39, "median_speed_km_per_s": 2.9, "median_lifetime_ps": 11, "percent_of_heat_capacity_that_carries_half_the_heat": 1.7}, "heat_carriers_along_the_best_direction": {"median_speed_km_per_s": 2.8, "median_lifetime_ps": 9.0, "percent_of_heat_capacity_that_carries_half_the_heat": 1.3}, "heat_carriers_along_the_worst_direction": {"median_speed_km_per_s": 1.2, "median_lifetime_ps": 28, "percent_of_heat_capacity_that_carries_half_the_heat": 0.18}, "frequency_below_which_heat_is_carried_cm-1": {"50%": 55, "90%": 163}, "percent_of_heat_by_frequency_cm-1": {"0 to 25": 11, "25 to 50": 35, "50 to 75": 18, "75 to 100": 14, "100 to 125": 6, "125 to 150": 4, "150 to 175": 3, "175 to 200": 2, "200 to 225": 2, "over 225": 3}, "percent_of_heat_by_branch": {"1": 17, "2": 21, "3": 31, "4": 7, "5": 7, "6": 2, "7 to 27": 15}, "modes_that_carry_the_most_heat": [{"branch": 3, "at": "q = (1/5, 1/19, −1/7)", "equivalent_wavevectors": 4, "frequency_cm-1": 34, "speed_km_per_s": 5.5, "lifetime_ps": 48, "percent_of_heat": 2.3}, {"branch": 3, "at": "q = (1/5, 1/19, 0)", "equivalent_wavevectors": 4, "frequency_cm-1": 35, "speed_km_per_s": 5.3, "lifetime_ps": 52, "percent_of_heat": 2.3}, {"branch": 3, "at": "q = (1/5, 0, 0)", "equivalent_wavevectors": 2, "frequency_cm-1": 24, "speed_km_per_s": 5.2, "lifetime_ps": 89, "percent_of_heat": 2.3}, {"branch": 3, "at": "q = (0, 1/19, 0)", "equivalent_wavevectors": 2, "frequency_cm-1": 32, "speed_km_per_s": 5.9, "lifetime_ps": 63, "percent_of_heat": 2.0}, {"branch": 3, "at": "q = (0, 0, 1/7)", "equivalent_wavevectors": 2, "frequency_cm-1": 31, "speed_km_per_s": 5.8, "lifetime_ps": 53, "percent_of_heat": 1.5}, {"branch": 3, "at": "q = (0, 1/19, 1/7)", "equivalent_wavevectors": 4, "frequency_cm-1": 39, "speed_km_per_s": 5.0, "lifetime_ps": 36, "percent_of_heat": 1.4}, {"branch": 2, "at": "q = (1/5, 1/19, 0)", "equivalent_wavevectors": 4, "frequency_cm-1": 24, "speed_km_per_s": 3.6, "lifetime_ps": 56, "percent_of_heat": 1.1}, {"branch": 3, "at": "q = (2/5, 1/19, −1/7)", "equivalent_wavevectors": 4, "frequency_cm-1": 36, "speed_km_per_s": 4.6, "lifetime_ps": 38, "percent_of_heat": 1.0}], "heat_capacity_weighted_anharmonic_linewidth_percent_of_frequency": 1.6, "cubic_forces_at_classical_thermal_displacements_percent_of_harmonic": 22, "four_phonon_percent_of_heat_carrying_phonons_scattering": 8, "tunnelling_percent_of_conductivity": 2}, "structure": {"cell": {"a": 12.154, "b": 3.301, "c": 9.996, "beta": 117.13}, "sites": [["Ni", "2a", 0, 0, 0], ["Nb", "4i", 0.3268, 0, 0.7221], ["Se", "4i", 0.3461, 0, 0.4598], ["S", "4i", 0.0048, 0, 0.2227], ["S", "4i", 0.2021, 0, 0.1134]], "relaxed_in": "r²SCAN+rVV10", "starting_structure": "a calculated one from the Open Quantum Materials Database"}, "ground_state": {"method": "r²SCAN+rVV10", "program": "dft", "energy_above_hull_meV_per_atom": 35, "magnetic_order": "none"}, "notes_on_the_results": {"notes": ["The direction of the lowest principal value lies 9° from a.", "In r²SCAN+rVV10 the crystal has no gap, or one of under 0.1 eV. Heat that electrons carry, which is most of a good metal's, is left out, and so is their scattering of phonons. In our test, InAs, InSb and black phosphorus, whose calculated gaps are under 0.1 eV, came within 13% of their measured conductivities. Cu, TiC and θ-TaN came within 15% of the lattice's part in published calculations that have that scattering, but W was 4 times as high. Al was about 2 to 3.5 times as high as published even without it. TiN, HfN, TaC and NbC, which were checked for their high values, were 4 to 9 times as high as published lattice parts.", "The conductivity would be 10% higher without four-phonon scattering, and 8% lower in the relaxation-time approximation.", "Our own correction for the longest sound waves, which phono3py's mesh samples poorly, gives 8% of the conductivity.", "By the fitted force constants, the lowest optical mode at Γ is 79 cm⁻¹, moving the atoms mostly along b, with 56% of its kinetic energy on Nb, 33% on S (21% on S2 and 12% on S1) and 11% on Se; and the lowest mode of the waves that double the cell, at q = (1, 0, 1/2), is 24 cm⁻¹, moving the atoms mostly along b, with 34% of its kinetic energy on Nb, 33% on Se, 22% on S (12% on S1 and 10% on S2) and 10% on Ni. Under 40 cm⁻¹ the fit can be off by tens of cm⁻¹, and can hide a weak instability. A mode can be low because its atoms are heavy, so these shares needn't show which atom is held most loosely.", "A separate calculation of its harmonic spectrum, by frozen waves, found no imaginary mode at its own wavevectors."]}, "run_times": {"this_property": ["Drawing of randomly displaced supercells: 1 s on 4 vCPUs (Intel Xeon).", "r²SCAN+rVV10 single point, 162 runs: from 12 s (27 atoms, 36 k-points) to 80 s (36 atoms, 48 k-points) on 16 vCPUs, summing to 79 min.", "phono3py and FourPhonon, phonon Boltzmann transport with three-phonon scattering and randomly sampled four-phonon processes, after a fit of force constants to given forces (9 atoms, 1,330 three-phonon q-points): 6.1 min on 16 vCPUs (Intel Xeon).", "Together these used 23 vCPU-hours."]}}